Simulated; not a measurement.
{"material": "amorphous B₆₁C₂₁N₁₈ at 2.033 g/cm³", "nominal_atomic_percent": {"B": 61.0, "C": 21.0, "N": 18.0}, "how_its_cells_were_made": "Learned potentials (NEPs) cooled 6 melts of about 100 atoms (starting temperature 3200 to 3700 K) at 7 to 32 K/ps, at the stated density. Of several coolings of each, the amorphous one of lowest energy was annealed by the learned potential PET-MAD. The amorphous ones were 6 from NEP89. VASP, in r²SCAN+rVV10 without spin, then relaxed each glass's atoms at 0 K. Springs hindered gas molecules from forming while it was hot. The density is an input. So fast a quench leaves far more dangling bonds than a real film has, and the composition may really crystallise or unmix.", "cell": "Number 2 of 6. One cell's values scatter about the glass's.", "atoms_in_the_cell": {"B": 62, "C": 21, "N": 18}, "structure": {"method": "A learned potential's quench, last relaxed in r²SCAN+rVV10 by our DFT code.", "cubic_cell_side_angstrom": 9.863, "positions_angstrom": {"B": [[9.82, 3.66, 3.25], [3.22, 3.2, 5.2], [7.42, 0.4, 0.25], [4.67, 9.77, 5.09], [4.02, 4.82, 1.55], [8.51, 1.68, 0.91], [8.88, 1.48, 4.44], [4.61, 5.18, 4.16], [1.02, 8.66, 8.28], [3.1, 8.34, 6.92], [4.69, 4.15, 5.57], [9.07, 9.48, 3.88], [2.32, 4.08, 7.22], [8.56, 6.69, 1.05], [5.27, 3.24, 3.05], [7.06, 6.19, 5.2], [5.81, 0.67, 1.26], [5.15, 2.14, 0.47], [3.79, 7.65, 3.41], [7.64, 1.96, 9.26], [3.3, 0.32, 8.66], [7.72, 3.34, 0.56], [7.33, 1.07, 2.0], [3.53, 2.33, 0.42], [1.8, 4.04, 1.92], [9.85, 6.71, 9.41], [7.5, 7.67, 8.88], [3.13, 6.07, 5.7], [0.99, 7.81, 1.98], [5.08, 7.63, 5.21], [0.69, 0.42, 2.09], [6.15, 2.41, 1.88], [3.7, 7.33, 1.55], [0.59, 2.57, 8.29], [8.72, 2.36, 6.63], [3.96, 5.53, 9.09], [1.99, 4.18, 9.73], [6.31, 4.12, 8.58], [8.02, 3.86, 4.78], [8.51, 8.25, 2.9], [2.82, 9.42, 2.91], [5.05, 9.36, 2.25], [5.59, 4.57, 6.97], [6.06, 6.45, 7.75], [7.33, 4.39, 7.18], [8.39, 5.73, 3.22], [9.82, 0.99, 8.73], [7.46, 8.87, 4.56], [1.9, 1.96, 3.52], [1.93, 6.39, 7.88], [0.69, 5.41, 1.87], [5.14, 2.59, 4.7], [9.1, 3.55, 9.14], [1.15, 2.19, 5.88], [7.81, 2.74, 2.19], [7.99, 4.78, 9.05], [5.79, 0.77, 9.42], [1.26, 1.65, 9.67], [6.42, 7.35, 2.98], [5.29, 8.88, 7.68], [7.64, 0.55, 3.5], [8.34, 9.09, 9.2]], "C": [[2.51, 8.06, 2.21], [8.57, 2.85, 3.67], [3.02, 4.54, 5.87], [0.7, 3.36, 9.64], [0.29, 6.72, 1.08], [4.03, 6.11, 0.71], [6.75, 5.75, 6.62], [4.54, 8.67, 6.27], [6.91, 0.53, 4.83], [8.25, 6.36, 9.39], [0.2, 1.34, 0.9], [6.49, 7.55, 4.55], [4.21, 9.27, 3.65], [6.26, 2.83, 9.46], [5.66, 1.15, 5.05], [3.01, 3.71, 0.99], [7.83, 6.99, 2.4], [8.83, 2.11, 8.15], [0.01, 8.92, 2.62], [5.07, 7.76, 2.28], [2.5, 5.04, 8.51]], "N": [[9.69, 9.43, 8.62], [2.29, 2.13, 4.94], [1.41, 2.95, 7.13], [1.93, 0.7, 2.84], [4.81, 0.14, 8.52], [9.67, 1.68, 5.69], [9.6, 5.05, 2.87], [5.22, 5.32, 8.36], [1.28, 3.16, 2.94], [6.19, 7.83, 8.2], [2.42, 9.19, 7.92], [7.97, 3.49, 6.18], [4.04, 6.59, 4.54], [0.9, 7.21, 8.39], [7.7, 5.22, 4.36], [4.63, 4.55, 2.88], [2.65, 6.96, 6.71], [2.72, 1.34, 9.57]]}}, "density": {"method": "It's an input.", "g_per_cm3": 2.03}, "pressure": {"method": "The static pressure at that density, in r²SCAN+rVV10 by our DFT code.", "known_error": "It was within 1.5 GPa of VASP's in 19 films. It depends on the quench, and isn't a prediction of a deposited film's stress.", "gpa": -5.1}, "thermal_conductivity": {"method": "Calculated by the harmonic theory of Allen and Feldman, in r²SCAN+rVV10 without spin, by our plane-wave PAW DFT code. That relaxed the cell's atoms again at its volume, to 0.003 eV/Å, and found its force constants by perturbation theory, at 500 eV and the k-point (¼, ¼, ¼). They were interpolated to 4×4×4 wavevectors, with the long-ranged forces of the Born charges. A mode's diffusivity sums its couplings to the others by the heat flux, and we gave that sum's delta function a Gaussian's standard deviation of 2.2 meV, which is four spacings of the lower half of the modes. The modes have Bose–Einstein statistics, and the structure is frozen at every temperature. Anharmonicity, the long free paths of sound waves, any electrons' heat and a film's interfaces are left out.", "known_error": "It failed its check, and can read far too low. For 17 films of silicon nitride, silicon and carbon at room temperature, it gave a median 0.7 of the measured value, and 0.4 to 1.0 for eight in ten. It told them apart no better than one constant does. Hydrogenated silicon came out at a third of the measured value, and a bulk diamond-like carbon at under a tenth. Three carbon films read 0.8 to 1.5 at room temperature, and 0.4 to 0.9 at 100 K.", "cautions": ["Some of these results are doubtful; see the notes after them."], "at_300_k_w_per_m_k": 1.44, "along_x_y_and_z_at_300_k_w_per_m_k": [1.51, 1.46, 1.36], "by_temperature_w_per_m_k": {"100 K": 0.401, "150 K": 0.702, "200 K": 0.99, "250 K": 1.24, "300 K": 1.44, "400 K": 1.74, "500 K": 1.93, "600 K": 2.05}, "notes_on_the_results": {"cautions": ["In this cell, halving or doubling the Gaussian changes the value at 100 K by 16%."]}}, "dielectric_response": {"method": "Perturbation theory in r²SCAN+rVV10 by our DFT code, on a shifted 2×2×2 mesh, with the ions' part from the harmonic modes at Γ. One soft mode can dominate that part in a cell.", "known_error": "These weren't checked against measurements, and defect levels in a quenched cell's gap can inflate them. In 16 cells the electronic constant was a median 7% above that of a method in VASP, and the static one 11%.", "electronic_dielectric_constant": 8.51, "static_dielectric_constant": 13.3, "mean_born_charges_e": {"B": 1.26, "C": -1.68, "N": -2.38}}, "run_times": ["r²SCAN+rVV10 relaxation, perturbation theory with a field and Allen–Feldman sums in our DFT code (101 atoms): 454 s on 16 vCPUs (AMD EPYC)."]}